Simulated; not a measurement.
{"material": "ZrO2 with Ni on 9.38% of the cation sites and compensating vacancies on 4.69% of the O sites, stress-free", "series": ["ZrO2 with 3 X on cation sites and 3 anion vacancies, in a cell of 32 formula units, stress-free: the element X changes", "Fluorite oxides with 3 Ni on cation sites and 3 anion vacancies, in a cell of 32 formula units, stress-free: the host changes", "ZrO2 with n Ni on cation sites and n anion vacancies, in a cell of 32 formula units, stress-free: the number n changes"], "method": "Plane-wave PAW DFT in our DFT code, with static nuclei, in a neutral periodic cell of 32 formula units, Zr29Ni3O61. Structures were searched with the learned potential PET-MAD, which also proposed the steps, and relaxed on r²SCAN+rVV10's forces at the k-point (¼, ¼, ¼). Values in r²SCAN, PBEsol and LDA are each relaxed again in that functional, on its own lattice, and HSE06's are single points on the r²SCAN+rVV10 structures. Energies, gaps and charges are taken on four k-points that include Γ, after a search for lower electronic states, which also tries spin in the main method, and in the others if the gap is narrow. A gap is between the last filled and the first empty level there, a defect's included. The smooth cutoff is centred at 570 eV, or 510 eV in HSE06. The cell's edges are free and its angles held. The polar phase's long axis is a, its polar and spacer layers alternate along b, and its polar axis is c. Space groups are those of the pure oxides. The starting state was tested for a plateau by relaxing its atoms further, towards 0.001 eV/Å, and then its cell if they moved, and any fall of over 0.5 meV per formula unit was kept. The reversed states and any minimum on a route weren't tested so. The cations are in one fixed quasi-random arrangement. The moments of Ni start high and parallel, and there is no Hubbard U. The search for lower states seldom changes that order, though opposed moments can lie lower, and by unlike amounts in different structures. Coordinations are Hoppe's effective ones, with their weighted bond lengths. The dopants' and vacancies' sites aren't searched again in the reversed state, so it can differ in energy. Uniform reversal is a climbing elastic band on which the rows of anions along c are held in step, as is the ions' net shift along a and b. The atoms are otherwise free. A barrier is its top over the starting state. That top wasn't tested for a second unstable direction, so a lower way may lie beside it. The polarisation is half the charge that a reversal moves along c, by Berry phases. Those phases, and the images' and the reversed state's energies, are at (¼, ¼, ¼). The steepest slope is the field along c at which the band's own path would run downhill throughout. Nothing is relaxed in a field, so it only estimates the intrinsic coercive field. Real films switch by nuclei and moving walls, at lower fields. The free path holds no atoms, and its barrier depends on the cell's size. It was searched with PET-MAD, on which its way between the saddles rests. The other methods have only the saddle that is highest in the main one.", "known_errors": ["The checks against measurements give mean differences, for r²SCAN+rVV10 unless another method is named. Our marks were set beforehand. A value's is in brackets, and changes between compositions or stresses have to be within 50% of their size, with 80% going the right way.", "The polarisation by the tetragonal route, against spontaneous ones inferred from Y-doped HfO2 films: 12% off on 3 values (mark 20%). This met our marks.", "That polarisation, against √3 times the remanent one of (111) HfO2 films with Ce, Y or Zr: 2.1 times as large on 5 values (mark 20%); the changes are 46% off; 2 of 2 go the right way. This missed our marks. A remanent value counts only the part of a film that is polar and switches.", "The steepest slope of a uniform reversal's energy against its polarisation, on the route where it's least, against the coercive fields along c of (111) HfO2 films with Ce, Y or Zr: 7.7 times as large on 5 values (mark 50%). This missed our marks. Films switch by nuclei and moving walls.", "Barriers have no measured values. Other dopants weren't checked, nor the effects of vacancies or strain.", "VASP's r²SCAN+rVV10 differs by 4% on 22 barriers (of 74 meV per formula unit on average).", "In undoped crystals, on 24 barriers (of 106 meV per formula unit on average), the differences from the RPA are 5% for r²SCAN+rVV10, 7% for r²SCAN, 5% for PBEsol, 9% for LDA and 12% for HSE06.", "The free path is searched twice, the second time harder, and the lower sound one is kept. ", "Our DFT code warns that the Berry phases' mesh is coarse, but 2×2×4 k-points changed 15 polarisations by 0.3% at most.", "Another quasi-random arrangement of the dopants changed 48 uniform barriers by 11% on average, and 37 meV per formula unit at most."], "doubts": ["Some of these results are doubtful; see the notes after them."], "starting_state": {"r²SCAN+rVV10": {"a_b_c_A": [5.211, 5.073, 5.082], "volume_per_cation_site_A3": 33.59, "by_element": {"Ni": {"coordination": 4.9, "bond_A": 2.039, "bader_charge_e": 1.3}, "Zr": {"coordination": 6.5, "bond_A": 2.136, "bader_charge_e": 2.68}, "O": {"coordination": 3.4, "bond_A": 2.13, "bader_charge_e": -1.34}}, "mean_anion_shifts_from_fluorite_A": {"tetragonal_along_a": 0.3, "polar_along_c": 0.214, "antipolar_along_c": 0.228}, "moment_muB": 6.0}, "gap_eV": {"r²SCAN+rVV10": 2.28, "HSE06": 4.5}}, "uniform_reversal": {"by the tetragonal structure": {"motion": "The threefold oxygens go back through their fluorite sites, and the same layers end polar.", "barrier_meV_per_formula_unit": {"r²SCAN+rVV10": 19.5, "r²SCAN": 21.7, "PBEsol": 17.2, "HSE06": 20.7}, "polarisation_uC_per_cm2": {"r²SCAN+rVV10": 38.8, "r²SCAN": 38.6, "PBEsol": 40.4}, "steepest_slope_as_a_field_there_and_back_MV_per_cm": {"r²SCAN+rVV10": [5.6, 3.5], "r²SCAN": [5.7, 4.2], "PBEsol": [5.6, 4.0]}, "reversed_state's_energy_meV_per_formula_unit": {"r²SCAN+rVV10": 13.2, "r²SCAN": 12.8, "PBEsol": 9.5}, "r²SCAN+rVV10": {"band": "It began as a straight one by the undistorted tetragonal structure, since a band by way of the relaxed tetragonal minimum was higher.", "anions'_mean_travel_against_the_cations_A": 0.425, "effective_charge_of_an_anion_over_that_travel_e": -2.01, "images": {"charge_switched_uC_per_cm2": [0.0, 5.1, 10.6, 16.8, 24.0, 31.2, 37.8, 46.2, 55.1, 64.1, 68.3, 72.6, 77.6], "energy_meV_per_formula_unit": [0.0, 3.2, 9.6, 14.3, 14.8, 12.0, 10.4, 13.9, 18.5, 19.5, 18.4, 15.4, 13.2], "largest_force_left_eV_per_A": 0.07}}, "top": {"r²SCAN+rVV10": {"a_b_c_A": [5.198, 5.083, 5.072], "volume_per_cation_site_A3": 33.5, "by_element": {"Ni": {"coordination": 4.6, "bond_A": 2.036, "bader_charge_e": 1.3}, "Zr": {"coordination": 6.4, "bond_A": 2.136, "bader_charge_e": 2.68}, "O": {"coordination": 3.3, "bond_A": 2.13, "bader_charge_e": -1.34}}, "mean_anion_shifts_from_fluorite_A": {"tetragonal_along_a": 0.266, "polar_along_c": -0.133, "antipolar_along_c": -0.118}, "moment_muB": 6.0}, "gap_eV": {"r²SCAN+rVV10": 2.19, "HSE06": 4.4}}}, "with the layers changing roles": {"motion": "The spacer layers turn polar as the polar ones turn into spacers. Halfway is the Pbcn structure, or the tetragonal one where the antipolar shift vanishes.", "no_band_to_a_reversed_state": "In r²SCAN+rVV10 the reversed state relaxed to a structure nearer to the tetragonal phase. It ended 0.42 Å rms from the pure tetragonal phase, with 7 atoms over 0.7 Å from its sites, and 21% of the way to the antipolar phase."}, "across the cation planes": {"motion": "The threefold oxygens go on through a plane of cations, by the Pbcm structure. That moves charge the opposite way to the other two routes.", "barrier_meV_per_formula_unit": {"r²SCAN+rVV10": 141.6, "r²SCAN": 150.4, "PBEsol": 138.8, "HSE06": 168.6}, "polarisation_uC_per_cm2": {"r²SCAN+rVV10": 72.5, "r²SCAN": 73.3, "PBEsol": 72.3}, "steepest_slope_as_a_field_there_and_back_MV_per_cm": {"r²SCAN+rVV10": [16.2, 10.0], "r²SCAN": [15.5, 11.4], "PBEsol": [15.0, 10.8]}, "reversed_state's_energy_meV_per_formula_unit": {"r²SCAN+rVV10": 39.8, "r²SCAN": 38.3, "PBEsol": 36.8}, "r²SCAN+rVV10": {"anions'_mean_travel_against_the_cations_A": 0.805, "effective_charge_of_an_anion_over_that_travel_e": -1.98, "images": {"charge_switched_uC_per_cm2": [0.0, 9.6, 21.3, 37.1, 56.5, 79.5, 94.7, 109.3, 122.7, 135.1, 144.9], "energy_meV_per_formula_unit": [0.0, 9.3, 46.6, 89.3, 132.8, 141.6, 130.4, 102.6, 75.8, 51.7, 39.8], "largest_force_left_eV_per_A": 0.07}}, "top": {"r²SCAN+rVV10": {"a_b_c_A": [5.266, 4.996, 5.011], "volume_per_cation_site_A3": 32.96, "by_element": {"Ni": {"coordination": 5.1, "bond_A": 2.049, "bader_charge_e": 1.3}, "Zr": {"coordination": 6.2, "bond_A": 2.127, "bader_charge_e": 2.66}, "O": {"coordination": 3.2, "bond_A": 2.114, "bader_charge_e": -1.33}}, "mean_anion_shifts_from_fluorite_A": {"tetragonal_along_a": 0.351, "polar_along_c": 0.638, "antipolar_along_c": 0.645}, "moment_muB": 6.0}, "gap_eV": {"r²SCAN+rVV10": 2.32, "HSE06": 4.19}}}}, "easiest_uniform_route": {"r²SCAN+rVV10": "by the tetragonal structure", "r²SCAN": "by the tetragonal structure", "PBEsol": "by the tetragonal structure", "HSE06": "by the tetragonal structure"}, "lowest_free_path_found": {"search": "PET-MAD relaxed 8 paths, towards 2 reversed states. The one that was kept, by its r²SCAN+rVV10 top, began as the route by the tetragonal structure, taken as a moving front. It has 1 high summit in PET-MAD, of which r²SCAN+rVV10 refined 1.", "barrier_meV_per_formula_unit": {"r²SCAN+rVV10": 15.4, "r²SCAN": 16.4, "PBEsol": 11.9, "HSE06": 17.7}, "note": "Its rows of oxygen are in step at its top, as at a saddle of uniform reversal, though a single atom can lead the motion there. That top is lower than the bands above found.", "r²SCAN+rVV10": {"barrier_eV_per_cell": 0.49, "rows_of_oxygen_at_the_top": {"under a fifth of the way": 0, "on their way": 5, "over four fifths of the way": 3}}, "top": {"r²SCAN+rVV10": {"a_b_c_A": [5.202, 5.081, 5.072], "volume_per_cation_site_A3": 33.51, "by_element": {"Ni": {"coordination": 4.5, "bond_A": 2.028, "bader_charge_e": 1.29}, "Zr": {"coordination": 6.4, "bond_A": 2.135, "bader_charge_e": 2.68}, "O": {"coordination": 3.3, "bond_A": 2.129, "bader_charge_e": -1.34}}, "mean_anion_shifts_from_fluorite_A": {"tetragonal_along_a": 0.274, "polar_along_c": -0.14, "antipolar_along_c": -0.122}, "moment_muB": 6.0}, "gap_eV": {"r²SCAN+rVV10": 2.2, "HSE06": 4.42}}}, "changes": {"from": "ZrO2, stress-free", "the barrier to uniform reversal by the tetragonal structure, in meV per formula unit": {"r²SCAN+rVV10": -22.7, "r²SCAN": -19.1, "PBEsol": -24.3, "HSE06": -20.4, "methods_agree_on_the_sign": "yes among these, but the polar phase isn't kept in LDA"}, "the barrier to uniform reversal across the cation planes, in meV per formula unit": {"r²SCAN+rVV10": 12.5, "r²SCAN": 8.0, "PBEsol": 4.0, "HSE06": 4.8, "methods_agree_on_the_sign": "yes among these, but the polar phase isn't kept in LDA"}, "the barrier on the lowest free path found, in meV per formula unit": {"r²SCAN+rVV10": -26.8, "r²SCAN": -24.4, "PBEsol": -29.7, "HSE06": -23.2, "methods_agree_on_the_sign": "yes among these, but the polar phase isn't kept in LDA"}, "the polarisation that reverses by the tetragonal structure, in μC/cm²": {"r²SCAN+rVV10": -14.9, "r²SCAN": -13.1, "PBEsol": -14.1, "methods_agree_on_the_sign": "yes among these, but the polar phase isn't kept in LDA"}, "the polarisation that reverses across the cation planes, in μC/cm²": {"r²SCAN+rVV10": 6.0, "r²SCAN": 5.5, "PBEsol": 6.1, "methods_agree_on_the_sign": "yes among these, but the polar phase isn't kept in LDA"}}, "r²SCAN+rVV10_structure_at_the_top_by_the_tetragonal_structure": {"cell_A": [[10.396, 0.0, 0.0], [0.0, 10.166, 0.0], [0.0, 0.0, 10.144]], "fractional_positions": {"Ni": "0.9723 0.0364 0.0258; 0.2693 0.4871 0.2741; 0.4872 0.4968 0.5204", "Zr": "0.9936 0.0062 0.5269; 0.0108 0.2416 0.2740; 0.0071 0.2449 0.7751; 0.9842 0.5140 0.0277; 0.0105 0.4930 0.5102; 0.9995 0.7390 0.2848; 0.0211 0.7268 0.7594; 0.2568 0.0082 0.2734; 0.2507 0.0041 0.7829; 0.2322 0.2412 0.0280; 0.2458 0.2481 0.5242; 0.2618 0.4903 0.7706; 0.2503 0.7438 0.0104; 0.2480 0.7570 0.5193; 0.4862 0.0084 0.0200; 0.4895 0.0038 0.5276; 0.5053 0.2464 0.2784; 0.5114 0.2657 0.7545; 0.4803 0.5046 0.0346; 0.5194 0.7397 0.2775; 0.5136 0.7381 0.7667; 0.7598 0.0045 0.2671; 0.7404 0.0101 0.7654; 0.7336 0.2444 0.0232; 0.7463 0.2506 0.5178; 0.7536 0.5041 0.2776; 0.7646 0.4993 0.7631; 0.7367 0.7413 0.0283; 0.7551 0.7529 0.5280", "O": "0.1327 0.1071 0.1537; 0.1106 0.1151 0.4038; 0.1415 0.1148 0.6505; 0.0936 0.1135 0.9019; 0.0699 0.3563 0.1137; 0.1611 0.3590 0.3750; 0.1011 0.3610 0.6272; 0.1751 0.3397 0.8609; 0.1091 0.6731 0.1257; 0.1257 0.6177 0.3913; 0.1554 0.6170 0.6432; 0.1156 0.5960 0.8877; 0.1494 0.8623 0.3507; 0.0965 0.8528 0.6105; 0.1411 0.8554 0.8772; 0.3859 0.1372 0.1478; 0.3610 0.1269 0.3983; 0.3930 0.1333 0.6481; 0.3460 0.1257 0.9031; 0.3183 0.4006 0.1081; 0.4156 0.3977 0.3666; 0.3545 0.3824 0.6256; 0.4225 0.3959 0.8700; 0.3780 0.6370 0.1674; 0.4012 0.6486 0.6167; 0.3617 0.6303 0.8901; 0.3179 0.8968 0.1186; 0.3978 0.8564 0.3916; 0.3370 0.8960 0.6325; 0.4083 0.8784 0.8799; 0.6366 0.1059 0.1417; 0.6058 0.1055 0.3932; 0.6392 0.1259 0.6384; 0.5920 0.1182 0.8882; 0.5709 0.3474 0.1126; 0.6721 0.3404 0.3548; 0.6072 0.3758 0.6157; 0.6759 0.3502 0.8590; 0.6303 0.6100 0.1486; 0.6075 0.6080 0.4019; 0.6625 0.6379 0.6594; 0.6091 0.6134 0.9008; 0.5860 0.8568 0.1278; 0.6631 0.8557 0.3753; 0.6007 0.8759 0.6334; 0.6728 0.8635 0.8827; 0.8778 0.1516 0.1473; 0.8627 0.1272 0.3934; 0.8881 0.1274 0.6440; 0.8469 0.1196 0.8934; 0.8155 0.4083 0.1043; 0.9121 0.3900 0.3650; 0.8544 0.3800 0.6199; 0.9236 0.4011 0.8668; 0.8753 0.6348 0.1571; 0.8648 0.6294 0.4018; 0.9079 0.6165 0.6407; 0.8676 0.6556 0.8949; 0.8614 0.8899 0.1233; 0.9004 0.8796 0.3989; 0.8585 0.8716 0.6685"}}, "notes_on_the_results": {"doubts": ["In LDA, the polar phase distorted past our own limits for counting it as that phase, or changed its variant. It ended 0.27 Å rms from the pure polar phase, with 3 atoms over 0.7 Å from its sites, and 27% of the way to the tetragonal phase.", "The free path reaches the same state as the route by the tetragonal structure over a lower top whose rows are also in step, so that band's barrier may be only an upper bound. The rest of the free path needn't be uniform, though."]}, "run_times": ["tighter r²SCAN+rVV10 relaxations of the phases in our DFT code, 12 runs (93 atoms): 95 to 542 s each on 8 vCPUs (AMD EPYC, Intel Xeon).", "one route's r²SCAN+rVV10 relaxations and elastic bands in our DFT code, with starts and steps from PET-MAD, 4 runs (93 atoms): 1,212 to 3,967 s each on 8 vCPUs (AMD EPYC).", "a search for paths with PET-MAD, and its r²SCAN+rVV10 saddles in our DFT code, 2 runs (93 atoms): 1,269 to 1,566 s each on 16 vCPUs (AMD EPYC).", "r²SCAN+rVV10 single points in our DFT code, with a search for lower electronic states and Bader charges (93 atoms): 1,261 s on 16 vCPUs (AMD EPYC).", "the phases, bands and saddle relaxed again in r²SCAN, in our DFT code, with steps from PET-MAD (93 atoms): 2,873 s on 8 vCPUs (AMD EPYC).", "tighter r²SCAN relaxations of the phases in our DFT code (93 atoms): 1,142 s on 8 vCPUs (Intel Xeon).", "r²SCAN single points in our DFT code, with a search for lower electronic states (93 atoms): 1,050 s on 16 vCPUs (Intel Xeon).", "the phases, bands and saddle relaxed again in PBEsol, in our DFT code, with steps from PET-MAD (93 atoms): 2,228 s on 8 vCPUs (AMD EPYC).", "tighter PBEsol relaxations of the phases in our DFT code (93 atoms): 229 s on 8 vCPUs (AMD EPYC).", "PBEsol single points in our DFT code, with a search for lower electronic states (93 atoms): 1,794 s on 16 vCPUs (Intel Xeon).", "the phases, bands and saddle relaxed again in LDA, in our DFT code, with steps from PET-MAD (93 atoms): 357 s on 8 vCPUs (AMD EPYC).", "tighter LDA relaxations of the phases in our DFT code (93 atoms): 536 s on 8 vCPUs (Intel Xeon).", "LDA single points in our DFT code, with a search for lower electronic states (93 atoms): 155 s on 16 vCPUs (AMD EPYC).", "HSE06 single points in our DFT code, with a search for lower electronic states (93 atoms): 144 s on one H200.", "r²SCAN+rVV10 single points in our DFT code, with a search for lower electronic states and Berry phases (93 atoms): 2,423 s on 16 vCPUs (AMD EPYC).", "r²SCAN single points in our DFT code, with a search for lower electronic states and Berry phases (93 atoms): 2,507 s on 16 vCPUs (Intel Xeon).", "PBEsol single points in our DFT code, with a search for lower electronic states and Berry phases (93 atoms): 1,169 s on 16 vCPUs (AMD EPYC).", "r²SCAN+rVV10 single points in our DFT code, with a search for lower electronic states, 2 runs (93 atoms): 388 to 426 s each on 16 vCPUs (AMD EPYC)."]}